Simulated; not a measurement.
{"formula": "Ba2CoInO5", "space_group": "P2_1", "property": "altermagnetism and spin splitting", "method": {"name": "r²SCAN+U (U = 2.3 eV on Co)", "program": "dft", "known_error": "Its classing of a given order agreed with a second analysis for all 137 antiferromagnets in our tests, so it is as sure as the calculated order and structure."}, "notes": ["The remaining notes are on the crystal's structure and ground state.", "In our tests on oxides, the gap in r²SCAN with a U missed measured ones by 0.5 eV on average, and was about as often too wide as too narrow.", "r²SCAN+U can choose the wrong magnetic order, or give one to a crystal that really has none.", "With a U, an order of the d orbitals can distort a crystal far more than it really does."], "values": {"is_altermagnet": false, "largest_spin_moment_within_a_sphere_μB": 2.7, "best_other_order_less_best_altermagnet_meV_per_magnetic_atom": -72}, "structure": {"cell": {"a": 3.455, "b": 10.867, "c": 7.762, "beta": 102.8}, "sites": [["Ba", "2a", 0.1114, 0, 0.2306], ["Ba", "2a", 0.1374, 0.3656, 0.2706], ["Co", "2a", 0.4319, 0.2361, 0.896], ["In", "2a", 0.2123, 0.6589, 0.4162], ["O", "2a", 0.0563, 0.6568, 0.111], ["O", "2a", 0.2873, 0.0305, 0.583], ["O", "2a", 0.3266, 0.2898, 0.6458], ["O", "2a", 0.3484, 0.6785, 0.6932], ["O", "2a", 0.4927, 0.8819, 0.0026]], "relaxed_in": "r²SCAN+U (U = 2.3 eV on Co)", "starting_structure": "a calculated one from the Alexandria database"}, "ground_state": {"method": "r²SCAN+U", "program": "dft", "energy_above_hull_meV_per_atom": 95, "magnetic_order": "antiferromagnetic"}, "notes_on_the_results": {"notes": ["In the calculated order, spins are opposed in all of the Co–Co pairs at 3.45 Å. The real crystal's pattern can be another.", "It isn't an altermagnet, since a translation takes one spin's atoms to the other's, which makes the two spins' bands the same at every k-point. Of the orders that were searched, the best altermagnet lies 72 meV per Co higher. That compares the best order of each sort on the structure and k-points of the search's rougher runs, and so leaves out what each gains by relaxing.", "The remaining notes are on the crystal's structure and ground state.", "The crystal's relaxation began in space group Cmc2_1 with 18 atoms in the primitive cell, and didn't keep that symmetry.", "The crystal lies 95 meV per atom above another structure of this formula, one from our own calculations in space group Imma."]}}